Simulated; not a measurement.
{"formula": "Y2Mo4O15", "space_group": "P2_1/c", "property": "point defect", "of": {"defect": "Zr on Y's site"}, "method": {"name": "r²SCAN supercell at one k-point, searched from several starting structures in PBEsol, corrected for its size, and set against HSE06's band edges", "program": "VASP 6.6.1, with our DFT code for the band edges and the permittivity, and pydefect 0.10.1 for the correction"}, "notes": ["Charges from +1 to −3 were calculated, in a supercell of 84 atoms whose images lie 11.0 Å apart. There, at one mean-value k-point, away from Γ, VASP relaxed 19 defect structures with PBEsol, and then, with r²SCAN, the best at each charge that the defect held. A relaxation stops, often at its first step in the second functional, once it is predicted to gain under 4 meV more in the first or 8 meV in the second, and that gain is counted. One that runs out of steps may have up to 50 meV left. The size correction (after Kumagai and Oba) uses a static permittivity of 8.0 to 9.1 by axis.", "Only the nearest neighbours are listed, so longer bonds may be left out. In such a compound of Mo, HSE06's gap may be too wide as well as too narrow, and the levels' depths err with it. The edges' error also passes into the formation energies of charged states, and of those with a shallow or localised carrier.", "The remaining notes are on the crystal's structure and ground state.", "In a wide-gap oxide of Ti, V, Nb, Ta, Mo or W, the gap in r²SCAN is typically 0 to 15% below the measured edge of absorption, by our tests."], "caution": "Some of these results are doubtful; see the notes after them.", "structure": {"cell": {"a": 6.818, "b": 9.605, "c": 10.587, "beta": 105.27}, "sites": [["Y", "4e", 0.2892, 0.0231, 0.7246], ["Mo", "4e", 0.1196, 0.0962, 0.1551], ["Mo", "4e", 0.4195, 0.7435, 0.9893], ["O", "2a", 0, 0, 0], ["O", "4e", 0.0523, 0.0292, 0.2914], ["O", "4e", 0.1108, 0.2227, 0.6461], ["O", "4e", 0.2557, 0.6352, 0.3843], ["O", "4e", 0.2814, 0.6529, 0.0821], ["O", "4e", 0.3767, 0.0567, 0.1812], ["O", "4e", 0.3802, 0.168, 0.9006], ["O", "4e", 0.4791, 0.1266, 0.6039]], "relaxed_in": "r²SCAN", "starting_structure": "a measured one from the Crystallography Open Database"}, "values": {"host_band_gap_eV": 4.8, "stable_charges": [1, 0], "further_charges_may_be_stable": true, "transition_levels": [{"charges": "+1/0", "above_valence_band_eV": 3.61, "below_conduction_band_eV": 1.19, "kind": "electron localised at the defect"}], "formation_energy_with_fermi_level_at_valence_band_top_eV": {"+1": -2.92, "0": 0.68}, "formation_energy_with_fermi_level_in_mid_gap_eV": -0.52, "growth_for_these_energies": {"favours_the_defect": "most", "chemical_potentials_from_elements_at_0_K_eV": {"Zr": -7.89, "Y": -8.19}, "in_equilibrium_with": ["solid Mo₄O₁₁ from OQMD", "solid ZrO₂ from the Materials Project"]}, "unpaired_electrons": {"+1": 0, "0": 1}, "capture_of_a_carrier": {"charge_before": 0, "captures": "hole", "zero_phonon_line_eV": 3.61, "relaxation_energy_eV": 0.99, "mean_phonon_energy_meV": 84, "huang_rhys_factor": 11.7, "classical_barrier_to_nonradiative_capture_eV": 1.73, "emission_peak_if_radiative_eV": 2.62, "emission_width_at_300_K_eV": 0.71}}, "ground_state": {"method": "r²SCAN", "program": "our DFT code", "energy_above_hull_meV_per_atom": 0, "magnetic_order": "none"}, "notes_on_the_results": {"notes": ["Aligned by the mean electrostatic potential, HSE06's valence-band top lies 0.69 eV below r²SCAN's, and its conduction-band bottom 0.35 eV above r²SCAN's, whose gap is 3.76 eV with the supercell's settings. Unless it is said below, a deep level stays put while those edges move, so its depth changes by that edge's shift.", "At the level (+1/0) the electron is localised on a single Mo (one with 5 O neighbours). Its energy is taken from the orbital that it fills, in the distorted cell with that orbital empty, since r²SCAN would spread it out, and moves with the conduction-band bottom from r²SCAN to HSE06. It isn't known whether the defect can turn negative, since no starting structure put a second electron into the first one's distortion.", "At a charge of +1, it has 7 O at 2.11 to 2.26 Å, where Y had 7 O at 2.26 to 2.36 Å. At a charge of 0 the defect has the localised electron. 62% of its orbital is on one Mo, with 9% on one O and 6% on another Mo nearby. The first Mo's 5 bonds to O, of 1.74 to 2.59 Å, change by between −0.06 and +0.11 Å.", "At a charge of 0 the defect can capture a hole from the valence-band top, which frees 3.61 eV. The atoms then move, by 2.3 amu^½ Å in mass-weighted distance, and give 0.99 eV to phonons, so the emission peaks at 2.62 eV. Of that relaxation, 0.28 eV is the correction for the cell's size, mostly for the ions' polarisation beyond it. The motion and its forces are only those within the cell. By the forces that set off that motion, the phonons' mean energy is 84 meV, and so the Huang–Rhys factor is 12. That makes the band 0.68 eV wide at half its height in the cold, and 0.71 eV at 300 K. The two states' parabolas cross 1.7 eV up, which is the classical barrier to capture without light. Any error in HSE06's gap passes into these energies. Stiff modes rule the phonons' mean energy, so the Huang–Rhys factor is a lower bound. This isn't the light of a transition within Zr's own d or f shells, which wasn't calculated. The hole is taken from its band's edge, though by this method it first traps itself in this crystal, by 0.76 eV, which would lower the zero-phonon line by as much. In our tests in GaN, this method's emission peaks were 0.15 to 0.9 eV too low.", "Where Zr has a partly filled d or f shell, its levels are less sure, since r²SCAN misplaces such a shell. At a charge of −1 the extra electrons spread widely from each of the search's usual starting structures that settled in PBEsol, whose conduction band lies too low. So four distorted starting structures were relaxed again at a k-point where that band lies 0.09 eV higher. None gave a settled structure with those electrons localised in the gap. A DX centre isn't ruled out.", "By this method an electron also traps itself in the perfect crystal, by 0.68 eV, so no more than the rest of its depth binds it to the defect.", "O₂ is taken as no richer than at 1000 K and 1 bar, and all else is at 0 K. With the Fermi level less than 2.92 eV above the valence-band top its energy is below zero, so it would form until it had pushed the Fermi level back."], "on_the_method": {"known_error": "Twenty donors' levels were 0.15 eV from measured ones on average, but the seven deeper than 0.1 eV were 0.4 off and the worst 1.4; formation energies were 0.5 eV off for Schottky and Frenkel pairs, nearly all in halides, and a like calculation of neutral oxygen vacancies was 0.8 eV off."}}, "run_times": {"this_property": ["Our DFT code, r²SCAN single point (42 atoms, 20 k-points): 65 s on 4 vCPUs (Intel Xeon Platinum 8259CL).", "Our DFT code, HSE06 single point with band energies (42 atoms, 12 k-points, bands at 2 k-points): 2.4 min on 32 vCPUs (AMD EPYC).", "Our DFT code, r²SCAN single point with band energies (42 atoms, 36 k-points, bands at 4 k-points): 15 s on 16 vCPUs (AMD EPYC).", "Our DFT code, r²SCAN DFPT Γ-point phonons, permittivity and Born charges with their ground state (42 atoms, 20 k-points, further k-points of its own for the field's response): 2.8 min on 16 vCPUs (AMD EPYC).", "pydefect, finite-size charge corrections, 27 runs: 2 to 4 s each on 4 vCPUs, summing to 78 s.", "Its runs, timed or not, include those on the perfect crystal, and any on an element, but not those behind its hull of competing phases."]}}